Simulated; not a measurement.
{"formula": "Nb4Mo3Ir", "space_group": "Pmmm", "property": "Bader charges", "method": {"name": "r²SCAN, with Bader's analysis of the density", "program": "our DFT code", "known_error": "In our tests on over 100 crystals, our DFT code's and VASP's mean charges of an element differed by 0.01 e in the median, and by about 0.3 e at most, in perchlorates, where our DFT code's match a calculation with all the electrons."}, "notes": ["Sites are numbered by element in the order of the structure's list, and are given only where an element's atoms differ by 0.05 e or more.", "A Bader charge is not an oxidation state: in a salt it's usually smaller, and in an alloy it also counts how the atoms share the space.", "Our own script averages the atoms' charges, and gives any maximum of the density on a bond between two like atoms of a non-metal or metalloid to those atoms.", "Electrons between the atoms, as in an electride, count as an atom's unless the density has a maximum there.", "The values leave out spin–orbit coupling."], "values": {"mean_charges_e": {"Nb": 0.82, "Mo": -0.53, "Ir": -1.69}, "charges_of_unlike_sites_e": {"Nb1": 0.65, "Nb2": 1.01, "Nb3": 0.81, "Mo1": -0.63, "Mo2": -0.47}, "mean_basin_volumes_Å3": {"Nb": 14.3, "Mo": 17.9, "Ir": 21.4}}, "structure": {"cell": {"a": 3.225, "b": 4.538, "c": 9.042}, "sites": [["Nb", "1a", 0, 0, 0], ["Nb", "1c", 0, 0, 0.5], ["Nb", "2r", 0, 0.5, 0.2482], ["Mo", "1f", 0.5, 0.5, 0], ["Mo", "2s", 0.5, 0, 0.2555], ["Ir", "1h", 0.5, 0.5, 0.5]], "relaxed_in": "r²SCAN", "starting_structure": "a calculated one from the Alexandria database"}, "ground_state": {"method": "r²SCAN", "program": "our DFT code", "energy_above_hull_meV_per_atom": 22, "magnetic_order": "none"}, "run_times": {"this_property": ["Our DFT code, r²SCAN single point with Bader charges (8 atoms, 640 k-points): 46 s on 4 vCPUs (AMD EPYC)."]}}